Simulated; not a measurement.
{"step": "Ru(dmbd)(CO)3* + O* → Ru(CH3C(CH)C(CH2)CH3)(CO)3* + OH*", "abbreviations": {"dmbd": "2,3-dimethylbutadiene, C6H10"}, "face": "Ru(10-15)", "about": "Part of a network of reactions for the thermal atomic layer deposition of Ru on itself. The slab was cut from the crystal at rev-vdW-DF2's lattice (a = 2.711, c = 4.276 Å), and is 7.2 Å thick, with its lowest 50% of atoms held. It has narrow (0001) terraces, between steps of both close-packed sorts. In rev-vdW-DF2's tests of this slab with Cl, CO and an adatom, a finer k-mesh than the energies' moved an energy of adsorption by up to 0.01 eV (0.6%), a wider cell (where the site was the same) by 0.01 eV (0.6%), and more held layers by 0.13 eV (7.0%), where the percentages are of those energies' mean size.", "method": "Plane-wave PAW DFT in our DFT code. rev-vdW-DF2 made the structures and vibrations, from starts that learned potentials proposed, and r²SCAN+rVV10, optB88-vdW and RPBE are single points on those structures. optB88-vdW is close kin to rev-vdW-DF2, so their agreement shows little, and RPBE has no dispersion, so it binds large fragments too weakly. A star marks what is adsorbed. Each fragment is alone in its cell on a clean face, where a film that grows is crowded and rough. Energies are electronic, with no zero-point energy unless they say so. The slab is Ru100, with its lowest 50 atoms held, in a cell of 1.69 nm² by 27.5 Å, with a dipole correction. Its k-mesh is 2×2 shifted for structures and 2×2 shifted for energies, which are extrapolated from a Gaussian smearing of 0.2 eV. Each energy had a search for lower electronic states. rev-vdW-DF2's also tested for a magnet, and the other methods have spin only where it found one. Wavenumbers are with the slab held still, so by the reduced mass the stretch of a bond to one of its atoms is too low, by up to about half where that atom is much the lighter. Reactants and products are each at their lowest found, and apart, from runs that aren't among those timed here. For a metal complex that any cycle doses, a whole silane, H2, O2, O3 and N2O, that is only among the forms in which it lands from the gas. Atoms count as bonded within 1.22 times the sum of their covalent radii plus 0.1 Å, and hollows of different stacking aren't told apart.", "search": "The learned potential PET-MAD began 18 scans and 40 guesses with the bonds half made, and refined the lowest, which it also tried at 24 other places. Another learned potential climbed from 32 copies of the lowest tops. A second search began from a low pose of Ru(dmbd)(CO)3* that DFT had relaxed. DFT tried 5 of the lowest paths, and a lower one may exist. Moves between sites and conformers are taken to be faster than the step. One calculator jumped between all these structures, which is the likely cause of any warning on its trajectory's energy.", "known_errors": ["Against 15 barriers of small molecules on Ru, Rh, Ir and NiAl, derived from measurements (three are those of functionals that match molecular beams, one of them RPBE), the mean absolute error was 0.41 eV (46% of the mean size) in rev-vdW-DF2, 0.50 (55%) in r²SCAN+rVV10, 0.35 (39%) in optB88-vdW and 0.16 (18%) in RPBE. On average rev-vdW-DF2 put the 7 from the gas 0.56 eV (77%) too low, the 5 splittings on the surface 0.29 eV (31%) too low and the 3 recombinations 0.28 eV (22%) too high. In rev-vdW-DF2, 29 differences between them of over 0.2 eV (0.87 on average) were 58% off, and 86% had the right sign. So rev-vdW-DF2 missed our pass mark (0.2 eV and 25%, with differences under 50% off and 85% right in sign). RPBE met it. Trends between faces are barely tested. No measured case had a halogen, a precursor or a large ligand, or was on Mo or a silicide.", "In all 26 whole reactions that were checked against tabulated enthalpies (of metal halides, carbonyls and RuO₄), all four methods put the way from the gaseous precursor to the film too far uphill, by a mean 1.6 to 1.9 eV a molecule (47% to 57% of the mean size). Their spread doesn't show this error, and how it's shared among the steps is unknown.", "A random 162 steps were searched again on PET-MAD alone, about three times as hard and from another seed. In rev-vdW-DF2 its top was over 0.1 eV lower (about 14% of a typical barrier) in 24, and that much higher in 11. Only 10 of the lower ones were converged saddles that lead to the products, and those were at most 0.5 eV lower.", "As a test of the program alone, VASP made r²SCAN+rVV10 single points on the same structures for 1099 steps of smaller fragments without spin. Its barriers differed from our DFT code's by a mean 0.004 eV (0.6% of their mean size), and by at most 0.03."], "outcome": "The top is a saddle that was converged on DFT's forces, with a negative curvature along its mode. DFT relaxations from its two sides gave the structures before and after it. Those could stop at 0.05 eV/Å, so either may be a shelf and no true minimum.", "top_above_the_reactants_eV": {"rev-vdW-DF2": 1.7, "r²SCAN+rVV10": 1.8, "optB88-vdW": 1.74, "RPBE": 1.68, "range": "0.12 eV, 7% of their mean size (0.10 eV without RPBE)"}, "reaction_energy_eV": {"rev-vdW-DF2": -0.31, "r²SCAN+rVV10": -0.28, "optB88-vdW": -0.26, "RPBE": -0.55, "range": "0.29 eV, 83% of their mean size (0.05 eV without RPBE)", "signs": "agree"}, "rates": {"about": "By transition-state theory, at kT/h over the highest in free energy of the top and the two sides, with no tunnelling, diffusion or count of equivalent paths. Where two fragments meet, a constant is per site, and is to be multiplied by both coverages. The adsorbate's atoms vibrate harmonically on a rigid slab, with imaginary modes and those under 50 cm⁻¹ raised to that, which understates the entropy of what is loosely bound.", "°C": [200, 300, 400], "forward": {"rev-vdW-DF2_zero_point_change_to_the_top_eV": -0.15, "rev-vdW-DF2_prefactor_over_the_top_at_300_°C_per_s": "1.3e+13", "log10_rate_constant_per_s": {"rev-vdW-DF2": [-3.5, -0.5, 1.6], "r²SCAN+rVV10": [-4.5, -1.4, 0.8], "optB88-vdW": [-3.9, -0.9, 1.3], "RPBE": [-3.3, -0.4, 1.7], "range": [1.2, 1.0, 0.9], "range_without_RPBE": [1.0, 0.9, 0.8]}}, "backward": {"rev-vdW-DF2_zero_point_change_to_the_top_eV": -0.08, "rev-vdW-DF2_prefactor_over_the_top_at_300_°C_per_s": "6.8e+11", "log10_rate_constant_per_s": {"rev-vdW-DF2": [-8.7, -5.1, -2.6], "r²SCAN+rVV10": [-9.4, -5.7, -3.1], "optB88-vdW": [-8.6, -5.0, -2.5], "RPBE": [-11.0, -7.0, -4.2], "range": [2.4, 2.0, 1.7], "range_without_RPBE": [0.8, 0.7, 0.6]}}}, "in_rev-vdW-DF2": {"apart": {"Ru(dmbd)(CO)3*": "Ru to 5 Ru; C to 2 Ru (×2); C to 1 Ru (×2); O to 1 Ru (×2)", "O*": "O to 2 Ru", "Ru(CH3C(CH)C(CH2)CH3)(CO)3*": "Ru to 5 Ru; C to 2 Ru (×2); C to 1 Ru (×4); O to 1 Ru", "OH*": "O to 2 Ru"}, "along_the_path": {"before": {"eV_against_the_top_on_the_structures_mesh": -1.2, "parting_C2–H3_Å": 1.1, "forming_H3–O24_Å": 2.42, "bonded": "Ru to 5 Ru; C to 2 Ru (×2); C to 1 Ru (×3); O to 1 Ru (×2); O to 2 Ru"}, "top": {"eV_against_the_top_on_the_structures_mesh": 0.0, "parting_C2–H3_Å": 1.49, "forming_H3–O24_Å": 1.26, "bonded": "Ru to 5 Ru; C to 2 Ru (×2); H to 1 Ru; C to 1 Ru (×2); O to 1 Ru (×2); O to 2 Ru"}, "after": {"eV_against_the_top_on_the_structures_mesh": -0.98, "parting_C2–H3_Å": 2.95, "forming_H3–O24_Å": 0.97, "bonded": "Ru to 5 Ru; C to 2 Ru (×2); C to 1 Ru (×2); O to 1 Ru (×2); O to 2 Ru"}}, "at_the_top": {"bonds_to_the_slab_Å": {"Ru1–Ru(s)": [2.67, 2.75, 2.8, 2.8, 2.92], "C2–Ru(s)": [2.11, 2.21], "H3–Ru(s)": [1.89], "C5–Ru(s)": [2.2], "C18–Ru(s)": [2.03], "O19–Ru(s)": [2.34], "C22–Ru(s)": [2.11, 2.36], "O23–Ru(s)": [2.23], "O24–Ru(s)": [1.94, 2.12]}, "own_bonds_Å": {"C2–C5": 1.45, "C5–C6": 1.51, "C5–C10": 1.44, "Ru1–C11": 2.24, "C10–C11": 1.45, "C10–C14": 1.51, "Ru1–C18": 2.06, "C18–O19": 1.22, "Ru1–C20": 1.9, "C20–O21": 1.16, "Ru1–C22": 2.01, "C22–O23": 1.23}, "bader_charge_e": -1.81, "bader_charges_e": {"Ru1": 0.52, "C2": -0.42, "C5": -0.07, "C6": 0.02, "C10": -0.05, "C11": -0.12, "C14": 0.01, "C18": 0.57, "O19": -1.11, "C20": 0.91, "O21": -1.12, "C22": 0.48, "O23": -1.1, "O24": -0.91}, "work_function_eV": {"clean": 4.87, "with_it": 4.72}, "d_band_centre_of_the_bonded_atoms_when_clean_eV": -1.42, "largest_move_of_a_slab_atom_Å": 0.19, "wavenumbers_cm-1": "1632i 49 59 87 93 96 106 123 132 147 148 157 181 194 201 208 217 272 296 306 313 337 347 371 385 402 407 438 444 460 467 475 501 516 528 557 590 718 720 757 888 942 956 976 988 1001 1022 1116 1181 1211 1303 1348 1354 1358 1410 1414 1429 1440 1443 1454 1477 1541 1943 2900 2908 2953 2991 2994 3007 3014 3032 3066", "structure_Å": "Ru1 0.00 0.00 0.88; C2 3.25 -1.80 1.64; H3 4.14 -2.98 1.81; H4 2.34 -2.28 2.03; C5 3.59 -0.46 2.07; C6 5.03 -0.07 2.32; H7 5.25 -0.17 3.40; H8 5.72 -0.74 1.79; H9 5.26 0.96 2.02; C10 2.52 0.41 2.45; C11 1.18 -0.07 2.77; H12 1.12 -1.12 3.07; H13 0.66 0.59 3.48; C14 2.84 1.82 2.88; H15 3.64 2.29 2.29; H16 3.17 1.79 3.94; H17 1.95 2.47 2.85; C18 -0.10 2.05 1.09; O19 -0.59 3.02 1.64; C20 -1.50 -0.23 2.02; O21 -2.31 -0.32 2.83; C22 0.26 -1.97 0.58; O23 0.26 -3.04 1.21; O24 4.57 -4.12 1.45; Ru(s) -0.57 1.01 -1.53; Ru(s) 0.74 -1.45 -1.40; Ru(s) -1.91 -1.29 -0.70; Ru(s) 1.51 2.07 -0.14; Ru(s) 2.77 -0.36 0.04; Ru(s) 4.09 -2.72 -0.06; Ru(s) 0.14 4.40 -0.10; Ru(s) -0.58 -3.75 -0.72; Ru(s) 5.31 -5.06 -0.07"}}, "notes": ["Whatever has over nine atoms other than H is in a wider cell than the rest. Each energy is taken against its own cell's clean slab."], "run_times": ["a search for a fragment's poses with the learned potential PET-MAD (123 atoms): 3,363 s on 16 vCPUs (Intel Xeon).", "a search for a step's saddles with the learned potential PET-MAD, 2 runs (124 atoms): 3,340 to 3,687 s each on 16 vCPUs (Intel Xeon).", "rev-vdW-DF2 search for a saddle and its ends in our DFT code, with the learned potential PET-MAD choosing the steps, 3 runs (124 atoms): 3,061 to 11,201 s each on 16 vCPUs (Intel Xeon).", "rev-vdW-DF2 relaxation of a slab in our DFT code (100 atoms): 60 s on 16 vCPUs (AMD EPYC).", "rev-vdW-DF2 single point on a slab in our DFT code, with a search for lower electronic states, 3 runs (100 to 124 atoms): 54 to 1,153 s each on 16 vCPUs (AMD EPYC).", "r²SCAN+rVV10 single point on a slab in our DFT code, with a search for lower electronic states, 2 runs (100 to 124 atoms): 431 to 611 s each on 16 vCPUs (AMD EPYC, Intel Xeon).", "optB88-vdW single point on a slab in our DFT code, with a search for lower electronic states, 2 runs (100 to 124 atoms): 97 to 127 s each on 16 vCPUs (AMD EPYC).", "RPBE single point on a slab in our DFT code, with a search for lower electronic states, 2 runs (100 to 124 atoms): 89 to 186 s each on 16 vCPUs (Intel Xeon).", "searches for saddles and their ends with a learned potential, and not DFT (124 atoms): 32 s on one shared H100.", "rev-vdW-DF2 force constants of an adsorbate by finite differences in our DFT code, 4 runs (124 atoms): 1,874 to 3,038 s each on 16 vCPUs (AMD EPYC, Intel Xeon)."]}